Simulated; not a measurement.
{"formula": "C2H6N8O5", "space_group": "P-1", "property": "band gap under pressure", "method": {"name": "r²SCAN+rVV10, from cells of slightly less and more volume with the shape and atoms relaxed, at 0 K", "program": "dft", "known_error": "In our tests of r²SCAN on nine mostly stiff crystals without moments, the gap's dE/d ln V was on average 1.0 eV from the measured one and its dE/dP 7 meV per GPa, though a soft crystal's error per GPa can be many times that."}, "notes": ["Its molecules, chains or layers are only weakly bound to one another, so the modulus, and any slope per GPa, is rough.", "The remaining notes are on the crystal's structure and ground state.", "In a crystal of molecules, the gap in r²SCAN+rVV10 was typically 35 to 45% narrower than by G₀W₀ in our tests."], "values": {"gap_slope_with_pressure_meV_per_GPa": null, "gap_slope_with_log_volume_eV": null, "least_direct_gap_slope_with_log_volume_eV": 1.85, "hydrostatic_bulk_modulus_GPa": 17.4}, "structure": {"cell": {"a": 5.631, "b": 7.576, "c": 9.452, "alpha": 79.33, "beta": 88.4, "gamma": 77.42}, "sites": [["C", "2i", 0.0849, 0.2455, 0.4111], ["C", "2i", 0.1445, 0.1624, 0.5504], ["H", "2i", 0.0751, 0.7854, 0.9767], ["H", "2i", 0.1743, 0.2297, 0.3108], ["H", "2i", 0.1977, 0.3521, 0.8889], ["H", "2i", 0.297, 0.06, 0.6], ["H", "2i", 0.3313, 0.1563, -0.0012], ["H", "2i", 0.3301, 0.3623, 0.0462], ["O", "2i", 0.0159, 0.2877, 0.0712], ["O", "2i", 0.2577, 0.8979, 0.0408], ["O", "2i", 0.3717, 0.92, 0.2539], ["O", "2i", 0.4128, 0.7675, 0.706], ["O", "2i", 0.4538, 0.4944, 0.1508], ["N", "2i", 0.0427, 0.7628, 0.3709], ["N", "2i", 0.0492, 0.7949, 0.2227], ["N", "2i", 0.1311, 0.6357, 0.5814], ["N", "2i", 0.2122, 0.6369, 0.4488], ["N", "2i", 0.2335, 0.2891, 0.995], ["N", "2i", 0.2339, 0.8724, 0.1769], ["N", "2i", 0.264, 0.5152, 0.6937], ["N", "2i", 0.4105, 0.6032, 0.7484]], "relaxed_in": "r²SCAN+rVV10", "starting_structure": "a measured one from the Crystallography Open Database"}, "ground_state": {"method": "r²SCAN+rVV10", "program": "dft", "energy_above_hull_meV_per_atom": 690, "band_gap_eV": 3.82, "magnetic_order": "none"}, "notes_on_the_results": {"notes": ["With 2% less and more volume (steps of 0.02 in ln V), and the shape and atoms relaxed, the pressure changes by +0.37 and −0.32 GPa, which is a bulk modulus of 17.4 GPa. Each 1% of volume changes a by 0.13%, b by 0.57% and c by 0.42%, and the angles too.", "The r²SCAN+rVV10 gap changes by −51 meV when squeezed and by +33 meV when stretched. Those make no single slope, as the bottom of the conduction bands moves to another k-point when squeezed. The squeezed side alone gives a dE/d ln V of 2.54 eV and the stretched side 1.63, and neither counts as a result.", "The least direct gap changes by −38 meV when squeezed and by +36 meV when stretched, so its dE/d ln V is 1.85 eV and its dE/dP is −106.5 meV per GPa.", "The remaining notes are on the crystal's structure and ground state.", "Its volume ends 5% smaller than in the measured structure from which it began. The calculation leaves out thermal and zero-point expansion."]}, "run_times": {"this_property": ["r²SCAN+rVV10 relaxation in a fixed cell, 11 runs (42 atoms, 112 k-points): from 35 s (1 step) to 2.5 min (11 steps) on 16 vCPUs (Intel Xeon), summing to 17 min.", "r²SCAN+rVV10 single point with band energies, 3 runs (42 atoms, 24 k-points, bands at 79 k-points): 17 to 26 s each on 16 vCPUs (Intel Xeon), summing to 68 s.", "Together these used 4.9 vCPU-hours."]}}